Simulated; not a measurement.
{"molecule": "Rh(C2H4)(CO)", "what": "The cross section and rate for the ionisation of carbonyl(ethylene)rhodium by electrons, with its polarisability, in the gas", "formula": "C3H4ORh", "ligands": {"C2H4": "ethylene", "CO": "carbonyl"}, "about": "Each species is calculated as one molecule in vacuum, in its lowest form found. Molecules are chosen to fill series, and some have never been made.", "series": ["The ions of M(C2H4)(CO), in the gas", "The ions of Rh(CO)L (L neutral), in the gas", "The ions of Rh(C2H4)₂₋ₙ(CO)ₙ, in the gas"], "method": {"structure": "The lowest form found of the neutral, a doublet, from starts that the learned potential OrbMol-v2 proposed. It was relaxed in ωB97X-D3(BJ), in PySCF.", "cross_section": "The binary-encounter-Bethe (BEB) model of Kim and Rudd (Phys. Rev. A 50, 3954), a formula with no fitted constant, on the binding and kinetic energies of Hartree–Fock orbitals from PySCF 2.15.1. Those are in def2-TZVP. The level with the largest share (66%) of the orbital that ωB97X-D3(BJ)'s ion lacks is moved to ωB97M-V's vertical ionisation energy, as is any that lies above that, and the others keep Hartree–Fock's energies, which are often too deep. The rates depend strongly on those levels, so they're rougher than the peak. It's the total over all the ions that a collision gives, but leaves out excitation followed by autoionisation. Orbitals of like energies are listed together. Atoms beyond Ne have that basis uncontracted, and SBKJC core potentials, after Huo and Kim (Chem. Phys. Lett. 319, 576). Ionisation from those cores is left out.", "on_G₀W₀'s_levels": "The same sum, on ωB97X-D3(BJ)'s orbitals in that basis, with their binding energies from PySCF's G₀W₀ (density-fitted, by analytic continuation), and with no level moved. Each estimates a band of the photoelectron spectrum, without spin–orbit coupling, though beyond about 20 eV a real band often breaks up into satellites. Levels that DFT puts deeper than 40 eV only keep DFT's energies, and are marked so. A level's make-up is Löwdin's, in the free atoms' orbitals. Each spin has levels of its own, which only roughly stand for the ion's multiplets.", "dipole_and_polarisability": "ωB97M-V without its VV10 term, in PySCF, with all electrons in x2c-TZVPPall and diffuse functions. The polarisability is the electronic part alone, from the dipole in small static fields."}, "checks_against_measurements": ["On 1 measured peak cross section of a transition metal's compound, BEB on Hartree–Fock's levels is off by 0.30 Å² (2.0%), but that is too few to judge. BEB on G₀W₀'s levels is off by 9.7%.", "The rates, and the cross sections away from the peak, aren't checked.", "On 23 measured first photoelectron bands of transition metals' compounds (mostly closed shells), G₀W₀ is off by a mean of 0.25 eV (2.6%) and at most 0.7 eV, which passes the limit of 5% that was set beforehand. Their deeper levels aren't checked.", "On 16 measured polarisabilities (of hydrides, halides, three metallocenes and OsO4), ωB97M-V is off by a mean of 0.31 Å³ (3.6%), which passes the limit of 6% that was set beforehand, as do its trends. It had no case like this one, so this counts as unchecked."], "vertical_ionisation_energy_eV": {"ωB97M-V": 8.03, "PBE0-D3(BJ)": 8.14, "r²SCAN-D4": 8.26, "B2GP-PLYP-D3(BJ)": 8.31, "CCSD(T)": 8.17}, "Hartree–Fock_orbitals_[binding_eV,kinetic_eV,electrons]": [[8.0, 47.7, 1, "moved to the ionisation energy"], [9.1, 59.6, 1], [9.3, 43.4, 1], [9.7, 57.7, 1], [10.3, 70.3, 1], [10.5, 73.3, 1, "moved to the ionisation energy"], [11.2, 72.5, 2], [11.4, 60.5, 1], [11.7, 35.7, 1], [12.4, 67.1, 1], [13.8, 29.3, 2], [15.9, 35.0, 2], [17.1, 51.1, 4], [17.3, 28.4, 2], [17.5, 50.0, 2], [21.5, 47.3, 1], [21.7, 55.3, 1], [21.7, 66.2, 1], [21.9, 36.7, 1], [28.0, 39.0, 2], [40.7, 77.7, 2], [61.9, 64.8, 3], [64.7, 64.7, 3], [99.5, 43.2, 1], [101.8, 43.0, 1], [306.7, 436.0, 6], [561.7, 794.4, 2]], "BEB_cross_section_Å²": {"10 eV": 0.401, "12 eV": 1.17, "15 eV": 2.65, "20 eV": 5.27, "30 eV": 9.37, "50 eV": 12.9, "70 eV": 13.8, "100 eV": 13.6, "200 eV": 11.2, "500 eV": 6.79, "1000 eV": 4.17}, "its_peak": {"eV": 80, "Å²": 13.8}, "BEB_rate_coefficient_for_Maxwellian_electrons_m³_per_s": {"kT = 2 eV": {"value": 6e-16, "with_the_methods'_highest_and_lowest_ionisation_energies": [5.5e-16, 6e-16]}, "kT = 3 eV": {"value": 3.8e-15, "with_the_methods'_highest_and_lowest_ionisation_energies": [3.6e-15, 3.8e-15]}, "kT = 5 eV": {"value": 2.1e-14, "with_the_methods'_highest_and_lowest_ionisation_energies": [2e-14, 2.1e-14]}, "kT = 10 eV": {"value": 9.9e-14, "with_the_methods'_highest_and_lowest_ionisation_energies": [9.7e-14, 9.9e-14]}}, "on_G₀W₀'s_levels": {"G₀W₀_levels_[binding_eV,kinetic_eV,electrons,make-up]": [[8.1, 59.6, 2, "68% Rh 4d, 20% C 2p"], [8.2, 72.7, 1, "97% Rh 4d"], [8.5, 56.9, 2, "60% Rh 4d, 23% C 2p"], [8.8, 71.2, 2, "92% Rh 4d"], [9.3, 68.4, 2, "86% Rh 4d"], [10.9, 36.3, 1, "80% C 2p"], [11.1, 43.1, 1, "67% C 2p, 26% Rh 4d"], [13.0, 29.2, 2, "50% C 2p, 46% H 1s"], [14.6, 37.3, 2, "62% C 2p"], [15.3, 50.6, 2, "29% C 2p, 22% O 2p"], [15.5, 52.8, 4, "64% O 2p, 30% C 2p"], [16.1, 26.1, 2, "64% C 2p, 27% H 1s"], [18.6, 67.8, 2, "48% O 2p, 22% C 2s"], [19.5, 35.0, 2, "35% C 2s, 35% H 1s"], [24.3, 39.8, 2, "63% C 2s, 21% H 1s"], [34.4, 78.8, 2, "58% O 2s"], [55.4, 65.2, 4, "99% Rh 4p", "DFT's"], [56.5, 65.1, 2, "99% Rh 4p", "DFT's"], [89.1, 43.8, 2, "97% Rh 4s", "DFT's"], [280.7, 435.5, 6, "99% C 1s", "DFT's"], [524.8, 793.7, 2, "100% O 1s", "DFT's"]], "BEB_cross_section_Å²": {"10 eV": 0.759, "12 eV": 1.92, "15 eV": 3.73, "20 eV": 7.04, "30 eV": 11.7, "50 eV": 15.4, "70 eV": 16.3, "100 eV": 15.9, "200 eV": 12.9, "500 eV": 7.75, "1000 eV": 4.74}, "its_peak": {"eV": 76, "Å²": 16.3}, "BEB_rate_coefficient_for_Maxwellian_electrons_m³_per_s": {"kT = 2 eV": 9.3e-16, "kT = 3 eV": 5.6e-15, "kT = 5 eV": 2.9e-14, "kT = 10 eV": 1.3e-13}, "agreement": "Its first level, at 8.05 eV, is within 1% of ωB97M-V's vertical ionisation energy. Its peak is 18% above that on Hartree–Fock's levels, and its rate at kT = 3 eV is 47% above theirs."}, "in_ωB97M-V": {"dipole_moment_D": 1.49, "mean_polarisability_Å³": 11.7}, "atoms_in_ωB97X-D3(BJ)_Å": "Rh 0.000 0.000 0.000; C 1.839 0.060 -1.096; C 0.893 -0.631 -1.855; H 2.599 -0.474 -0.534; H 2.081 1.094 -1.317; H 0.398 -0.141 -2.689; H 0.918 -1.717 -1.902; C -0.202 0.794 1.728; O -0.201 1.303 2.749", "run_times": ["ωB97X-D3(BJ) relaxations of a neutral species, with its vibrations, and its single points in four functionals and with spin–orbit coupling, and its ions at that structure, its Hartree–Fock orbitals and its dipole in small fields, in PySCF (9 atoms): 1,767 s on 4 vCPUs (AMD EPYC).", "ωB97X-D3(BJ) single points of a neutral and its cation, with the neutral's Hartree–Fock orbitals and G0W0 levels, in PySCF (9 atoms): 148 s on 4 vCPUs (AMD EPYC)."]}